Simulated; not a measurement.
{"material": "amorphous SiO₂/largely crystalline HfO₂ with an oxide layer of 75% Gd and 25% Ra", "family": "dipole layers between amorphous silica and largely crystalline hafnia", "design": {"dopant": "Gd", "codopant": "Ra", "share": 25}, "added_cations_1e14_per_cm2": {"Gd": 5.44, "Ra": 1.81}, "method": "Learned potentials made this structure. NEP89 quenched the two films, and PET-MAD relaxed them, and then, with every mass set to 25 u, melted the middle of the stack at 5000 K, held it at 3200 K for 4.5 ps, cooled it to 1400 K in 9 ps and then to 100 K, and relaxed it. r²SCAN in VASP at 420 eV (PAW, Γ point, dipole correction) then relaxed it for up to 12 steps, towards 0.12 eV/Å. Atoms tagged 0 stayed where the potentials put them, and those tagged 2 moved as one body. A threshold shift is the vacuum step of a blank, which is the same stack with a layer of HfO₂, less this stack's. The learned potential is poor for open 4f shells, so it melted Y in place of Gd, and only the DFT relaxation tells the two apart. There Gd is trivalent, with its 4f electrons held in the core, so their levels are left out of the gap. Our DFT code has no PAW file of Eu, Gd or Yb with 4f in the core, so VASP calculated these cells. The undoped ones are our DFT code's.", "check_against_measurements": "This method missed its check: for six elements, differences between mean shifts were 0.32 V off, where 0.25 was allowed and predicting no change gives 0.44. That supports a large change's direction, and not its size. The other quantities are unchecked. Measured with Gd alone, in other stacks: about −0.35 V from a cap of unknown dose, though +0.11 V without the gate's silicon overlayer (Caraveo-Frescas et al., Applied Physics Letters, 2012). No measured shift was compared for Ra.", "limits": "There is no silicon channel, gate metal or fixed charge, and the layer was put at the interface by hand. The potentials have no explicit long-range electrostatics. PET-MAD's energies favour large dipoles more than r²SCAN's do, so it probably exaggerates differences between layers. The slab's free faces can set its gap. The melt's height is fixed by an assumed volume for each oxide, which the added thickness mostly repeats.", "note": "This is one small glass. Its step scatters from glass to glass by 0.6 to 1.2 V, depending on the layer, so only the mean of many is a prediction. A state's shares are of its weight inside VASP's PAW spheres, and another division would give other shares.", "zero_of_the_shifts": "The blank only adds HfO₂ to HfO₂, which should shift nothing, yet its vacuum step lies 0.26 ± 0.05 V from that of the stack with no layer, for an unknown cause. So the zero of these shifts is unsure by about that much, and those from the blank were mostly more negative than the measured ones.", "threshold_shift_of_all_cells_V": {"mean": -0.665, "standard_error": 0.073, "cells": 128, "mean_from_the_stack_with_no_layer": -0.4}, "r2SCAN": {"vacuum_step_hafnia_less_silica_eV": -2.849, "slab_gap_eV": 2.718, "highest_filled_state_shares": {"O": 0.96, "Si": 0.01, "Hf": 0.0, "Gd": 0.03, "Ra": 0.0}, "lowest_empty_state_shares": {"O": 0.14, "Si": 0.0, "Hf": 0.86, "Gd": 0.0, "Ra": 0.0}, "threshold_shift_V": 1.454, "largest_force_left_eV_per_angstrom": 0.217, "dopants": {"Gd": {"effective_coordination_number": 4.7, "oxygen_bond_angstrom": 2.232, "share_of_its_oxygens_on_Si": 0.46, "share_of_its_oxygens_on_Hf": 0.54}, "Ra": {"effective_coordination_number": 6.34, "oxygen_bond_angstrom": 2.802, "share_of_its_oxygens_on_Si": 0.54, "share_of_its_oxygens_on_Hf": 0.46}}, "Si_O_Si_bridges": 41, "oxygens_on_one_Si": 14, "O_O_bonds": 0}, "structure_from_the_learned_potentials": {"cell_angstrom": [10.5, 10.5, 30.0], "elements": "O O Si O Si O O O O O Si Si O O O O O O O Si O O Si O O O O O Si O O O O Si O Si O Si O O Si O O O Si O O O Si O Si Si Si Si Si O O O O O O O O O Si Si Si Si O Si O Si O O O Hf O O O O O O O Hf Hf O O O O O Hf Hf O O O O O O Hf Hf O O Hf O Hf O O Hf Hf O Hf Hf O O Hf O Hf O O Hf O O O O O O Hf O Hf O O Hf O O O Hf O Hf Hf O O Hf Hf O Gd O Ra O O O O Gd Gd Ra Gd O Gd Gd O O O O O", "tags": "1110110010000111110001001100101010111010100110110100000000110000011111112122121211122221112122111121111112211221122212222121222211221112112221121111111111111111111", "positions_angstrom": [[3.091, 2.961, 11.92], [10.203, 4.299, 9.696], [1.111, 0.656, 9.36], [2.556, 7.418, 8.936], [2.822, 1.401, 11.551], [7.149, 10.21, 14.716], [2.048, 0.667, 8.108], [3.734, 3.728, 6.175], [1.332, 9.686, 9.991], [0.396, 8.59, 7.891], [4.088, 7.032, 8.585], [5.14, 9.681, 7.056], [4.251, 5.845, 7.498], [4.083, 7.936, 17.239], [2.443, 0.572, 12.867], [9.558, 3.234, 14.211], [0.717, 7.409, 10.563], [0.703, 5.245, 14.711], [7.866, 5.01, 7.786], [4.957, 4.532, 6.859], [5.914, 10.472, 8.258], [8.129, 0.004, 9.724], [1.022, 4.642, 8.749], [4.654, 8.32, 7.795], [5.944, 0.023, 12.466], [6.075, 9.125, 10.352], [7.579, 8.41, 8.087], [7.849, 2.363, 8.525], [8.14, 3.59, 13.45], [9.134, 9.117, 6.014], [5.174, 1.495, 14.59], [1.551, 3.405, 7.837], [7.0, 4.555, 10.042], [1.189, 8.236, 9.239], [0.833, 7.865, 17.402], [0.566, 3.917, 13.838], [6.46, 6.337, 11.906], [7.139, 3.821, 8.605], [4.668, 4.513, 11.005], [9.204, 5.132, 5.643], [3.073, 4.47, 11.274], [6.347, 9.361, 5.981], [3.873, 10.435, 6.383], [2.242, 4.754, 9.855], [4.96, 9.825, 11.346], [7.524, 7.031, 5.9], [7.41, 2.123, 13.451], [10.186, 1.082, 8.733], [2.306, 0.413, 6.525], [1.569, 1.649, 10.518], [7.704, 5.474, 6.237], [7.001, 9.549, 9.081], [0.225, 5.644, 6.03], [2.143, 3.384, 6.295], [7.676, 8.526, 6.461], [5.615, 3.677, 8.076], [6.231, 4.824, 5.831], [2.024, 1.841, 5.792], [5.118, 6.658, 9.744], [9.196, 2.187, 10.852], [0.423, 7.21, 5.574], [0.58, 5.734, 7.624], [1.295, 9.807, 5.859], [1.266, 4.502, 5.466], [0.193, 8.676, 6.299], [5.84, 5.53, 10.662], [9.808, 3.676, 11.14], [8.806, 1.436, 9.463], [0.539, 3.84, 12.199], [6.392, 0.828, 13.774], [4.055, 0.595, 10.792], [3.97, 7.058, 15.803], [9.097, 6.906, 22.699], [7.355, 3.052, 20.709], [7.347, 9.658, 24.473], [5.6, 8.37, 24.093], [7.293, 0.341, 20.853], [2.102, 4.386, 22.51], [3.855, 5.193, 20.628], [3.851, 1.976, 24.532], [5.239, 7.668, 19.666], [2.553, 2.497, 19.533], [5.745, 5.393, 18.611], [9.104, 3.127, 24.098], [0.349, 0.542, 22.999], [5.605, 4.378, 22.513], [0.353, 1.976, 24.526], [5.364, 2.659, 19.095], [3.875, 0.021, 16.676], [7.049, 1.376, 17.088], [9.098, 8.37, 24.092], [9.105, 9.69, 20.434], [3.845, 9.66, 24.467], [7.349, 7.218, 24.52], [1.339, 10.364, 15.569], [5.591, 0.077, 18.783], [0.559, 2.643, 17.11], [2.508, 7.683, 19.644], [7.349, 5.787, 22.993], [7.323, 1.642, 19.076], [8.752, 3.059, 18.697], [2.065, 10.454, 18.585], [5.687, 9.459, 20.421], [0.11, 8.388, 20.19], [1.997, 9.494, 20.387], [3.846, 7.22, 24.519], [3.849, 4.415, 24.465], [1.944, 4.175, 20.424], [2.226, 9.142, 16.734], [0.345, 9.661, 24.464], [3.848, 5.789, 22.993], [7.195, 6.932, 18.911], [7.29, 5.591, 20.795], [7.353, 1.974, 24.534], [3.85, 0.542, 23.005], [0.351, 4.417, 24.461], [3.862, 6.45, 18.714], [5.603, 9.628, 22.515], [2.1, 6.908, 22.695], [5.604, 3.124, 24.1], [2.102, 1.656, 22.711], [3.832, 10.381, 20.798], [5.599, 6.902, 22.703], [3.505, 2.638, 16.837], [2.097, 9.632, 22.509], [9.102, 4.381, 22.51], [2.102, 3.128, 24.095], [5.602, 1.653, 22.718], [3.805, 1.376, 18.342], [0.408, 0.298, 20.883], [9.1, 1.656, 22.714], [7.351, 0.539, 23.006], [0.406, 5.63, 20.832], [7.597, 8.379, 20.244], [1.95, 5.292, 18.644], [2.098, 8.372, 24.089], [5.358, 7.08, 15.011], [5.757, 4.228, 20.381], [0.348, 5.791, 22.988], [7.354, 4.414, 24.468], [9.093, 9.631, 22.513], [9.01, 4.298, 20.289], [0.497, 6.82, 19.029], [0.35, 7.221, 24.515], [1.812, 4.197, 16.425], [2.708, 5.648, 12.309], [9.513, 0.997, 15.663], [1.67, 2.939, 14.517], [9.021, 0.351, 18.829], [2.77, 7.873, 15.086], [3.675, 5.623, 16.556], [2.172, 7.655, 12.232], [0.349, 1.718, 18.952], [5.916, 3.637, 16.284], [6.05, 9.842, 16.65], [7.323, 4.723, 14.269], [6.988, 6.808, 13.75], [2.981, 1.231, 14.826], [0.192, 3.168, 20.534], [4.002, 8.662, 11.9], [9.095, 5.988, 18.875], [7.17, 8.085, 17.367], [8.588, 4.299, 12.06]]}, "structure_after_r2SCAN": {"cell_angstrom": [10.5, 10.5, 30.0], "elements": "O O Si O Si O O O O O Si Si O O O O O O O Si O O Si O O O O O Si O O O O Si O Si O Si O O Si O O O Si O O O Si O Si Si Si Si Si O O O O O O O O O Si Si Si Si O Si O Si O O O Hf O O O O O O O Hf Hf O O O O O Hf Hf O O O O O O Hf Hf O O Hf O Hf O O Hf Hf O Hf Hf O O Hf O Hf O O Hf O O O O O O Hf O Hf O O Hf O O O Hf O Hf Hf O O Hf Hf O Gd O Ra O O O O Gd Gd Ra Gd O Gd Gd O O O O O", "tags": "1110110010000111110001001100101010111010100110110100000000110000011111112122121211122221112122111121111112211221122212222121222211221112112221121111111111111111111", "positions_angstrom": [[3.054, 2.926, 11.922], [10.179, 4.291, 9.683], [1.083, 0.649, 9.335], [2.556, 7.418, 8.936], [2.77, 1.379, 11.496], [6.965, 10.098, 14.658], [2.048, 0.667, 8.108], [3.734, 3.728, 6.175], [1.306, 9.688, 9.988], [0.396, 8.59, 7.891], [4.088, 7.032, 8.585], [5.14, 9.681, 7.056], [4.251, 5.845, 7.498], [3.706, 7.882, 17.258], [2.363, 0.507, 12.781], [9.421, 3.161, 14.159], [0.688, 7.4, 10.543], [0.482, 5.225, 14.677], [7.866, 5.01, 7.786], [4.957, 4.532, 6.859], [5.914, 10.472, 8.258], [8.123, -0.007, 9.741], [1.022, 4.642, 8.749], [4.654, 8.32, 7.795], [5.853, 0.137, 12.38], [6.049, 9.128, 10.34], [7.579, 8.41, 8.087], [7.849, 2.363, 8.525], [7.993, 3.594, 13.471], [9.134, 9.117, 6.014], [4.941, 1.225, 14.681], [1.551, 3.405, 7.837], [6.981, 4.566, 10.035], [1.189, 8.236, 9.239], [0.482, 7.749, 17.376], [0.396, 3.894, 13.801], [6.408, 6.308, 11.944], [7.139, 3.821, 8.605], [4.65, 4.481, 11.017], [9.204, 5.132, 5.643], [3.054, 4.446, 11.286], [6.347, 9.361, 5.981], [3.873, 10.435, 6.383], [2.227, 4.754, 9.873], [4.914, 9.83, 11.301], [7.524, 7.031, 5.9], [7.156, 2.169, 13.612], [10.161, 1.061, 8.7], [2.306, 0.413, 6.525], [1.517, 1.666, 10.482], [7.704, 5.474, 6.237], [7.001, 9.549, 9.081], [0.225, 5.644, 6.03], [2.143, 3.384, 6.295], [7.676, 8.526, 6.461], [5.615, 3.677, 8.076], [6.231, 4.824, 5.831], [2.024, 1.841, 5.792], [5.092, 6.643, 9.763], [9.171, 2.164, 10.841], [0.423, 7.21, 5.574], [0.58, 5.734, 7.624], [1.295, 9.807, 5.859], [1.266, 4.502, 5.466], [0.193, 8.676, 6.299], [5.816, 5.513, 10.677], [9.717, 3.678, 11.118], [8.792, 1.42, 9.45], [0.446, 3.854, 12.174], [6.214, 0.779, 13.784], [3.974, 0.56, 10.711], [3.648, 6.98, 15.834], [8.627, 6.81, 22.672], [6.914, 3.02, 20.672], [6.877, 9.563, 24.446], [5.13, 8.274, 24.066], [6.838, 0.291, 20.856], [1.632, 4.29, 22.482], [3.405, 5.133, 20.649], [3.381, 1.88, 24.504], [4.788, 7.618, 19.69], [2.123, 2.463, 19.522], [5.302, 5.348, 18.632], [8.633, 3.031, 24.07], [-0.121, 0.446, 22.972], [5.135, 4.282, 22.485], [-0.117, 1.88, 24.499], [4.926, 2.597, 19.111], [3.459, -0.055, 16.718], [6.64, 1.364, 17.082], [8.628, 8.275, 24.064], [8.643, 9.637, 20.413], [3.374, 9.564, 24.44], [6.878, 7.122, 24.492], [0.994, 10.253, 15.513], [5.169, 0.036, 18.778], [0.188, 2.565, 17.062], [2.057, 7.626, 19.66], [6.879, 5.691, 22.966], [6.882, 1.604, 19.045], [8.339, 3.007, 18.695], [1.627, 10.383, 18.575], [5.241, 9.417, 20.393], [-0.358, 8.368, 20.075], [1.536, 9.436, 20.353], [3.376, 7.124, 24.492], [3.379, 4.32, 24.438], [1.496, 4.125, 20.405], [1.854, 9.065, 16.705], [-0.125, 9.565, 24.436], [3.377, 5.693, 22.966], [6.739, 6.886, 18.912], [6.83, 5.534, 20.803], [6.883, 1.878, 24.507], [3.38, 0.446, 22.978], [-0.119, 4.321, 24.433], [3.432, 6.418, 18.73], [5.133, 9.533, 22.487], [1.63, 6.813, 22.668], [5.133, 3.028, 24.072], [1.632, 1.56, 22.684], [3.373, 10.318, 20.794], [5.129, 6.806, 22.676], [3.154, 2.566, 16.845], [1.626, 9.536, 22.482], [8.631, 4.285, 22.482], [1.632, 3.032, 24.068], [5.132, 1.557, 22.691], [3.388, 1.34, 18.337], [-0.06, 0.22, 20.885], [8.63, 1.561, 22.686], [6.881, 0.443, 22.979], [-0.046, 5.592, 20.825], [7.135, 8.346, 20.216], [1.514, 5.249, 18.668], [1.628, 8.276, 24.061], [5.039, 6.857, 15.05], [5.301, 4.171, 20.356], [-0.122, 5.695, 22.96], [6.884, 4.319, 24.44], [8.623, 9.536, 22.486], [8.56, 4.254, 20.262], [0.053, 6.762, 18.999], [-0.12, 7.125, 24.488], [1.462, 4.145, 16.443], [2.704, 5.617, 12.34], [9.152, 0.935, 15.606], [1.508, 2.935, 14.486], [8.541, 0.287, 18.823], [2.512, 7.846, 15.059], [3.301, 5.582, 16.63], [2.129, 7.646, 12.238], [-0.112, 1.672, 18.918], [5.509, 3.675, 16.149], [5.675, 9.892, 16.565], [7.249, 4.76, 14.323], [6.797, 6.858, 13.832], [2.681, 1.134, 14.804], [-0.252, 3.143, 20.521], [3.996, 8.66, 11.915], [8.641, 5.942, 18.876], [6.709, 8.012, 17.375], [8.462, 4.229, 12.054]]}, "run_times": ["melt and quench of 2 cells with the learned potential PET-MAD, 64 runs (163 atoms): 2,218 to 5,334 s each on 4 vCPUs (AMD EPYC, Intel Xeon).", "r²SCAN relaxation in VASP, 128 runs (163 atoms): 1,166 to 4,806 s each on 16 vCPUs (AMD EPYC, Intel Xeon).", "HSE06 single point in VASP, 4 runs (163 atoms): 1,309 to 2,585 s each on 16 vCPUs (AMD EPYC, Intel Xeon)."]}